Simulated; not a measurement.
{"material": "Pm-3m NdHg(110) on Im-3m Cr(110)", "family": "joints between two conductors", "design": {"substrate": "Cr", "film": "NdHg", "fit": 1}, "method": "One abrupt interface between two stoichiometric slabs in vacuum, at 0 K, with the film strained to the substrate. Indices are on the axes of each space group's standard setting. Each crystal was relaxed beforehand in r²SCAN+rVV10 in VASP. The learned potential PET-MAD ranked its faces and endings, and with D3 chose the arrangement, and but for magnetic metals and some other magnets set the film's thinning and inner displacements and each slab's far face, which DFT holds as they are. r²SCAN+rVV10 in our DFT code (PAW, 480 eV, dipole correction) relaxed up to 6 Å on each side of the interface, and the same atoms of each slab alone, for up to three pairs of endings. The values are those of the pair with the highest work of separation less the cost of its two cuts, which is the potential's less what the bare slabs gain in DFT.", "check_against_measurements": {"summary": "The works were compared with published values for 30 pairs. The 6 pairs of solid elements, whose values rest on estimated surface energies, were 0.27 J/m² off (root mean square), but the 24 of a metal on a carbide, nitride or boride, mostly measured as liquid drops and then raised by 28% (the median by which the solid metals' calculated surface energies exceed their liquids' measured surface tensions), were 1.3 J/m² too high on average, and their differences hardly beat predicting none (1.15 against 1.26 J/m²). The work functions of 41 faces, nearly all of elements, were 0.31 eV off, and 0.11 eV too low on average. Works between other compounds, and the distance, are unchecked. About a fifth of the library was added after this comparison: most of its magnets, ordered alloys and semimetals, every crystal of over 24 atoms, and those with Pr, Nd or a noble gas.", "properties": {"work of separation": {"bar": "missed, with an error in a change of 1.18 J/m², against a bar of 0.45 and 1.44 for predicting no change", "least_change_taken_as_resolved": "1.45 J/m²"}, "contact potential": {"bar": "missed, with an error in a change of 0.41 eV, against a bar of 0.30 and 0.82 for predicting no change", "least_change_taken_as_resolved": "0.45 eV"}}}, "warnings": ["r²SCAN makes chromium's moments several times too large, and its real order is a spin-density wave, so these values needn't be real chromium's.", "The 4f electrons of Nd are held in the core, as for a trivalent atom, by pslibrary's PAW files with an added f projector that was set by agreement with VASP.", "Chromium's calculated lattice constant is 2.3% over the measured one, so the strains aren't real chromium's.", "Nothing tests how far the two crystals would react in time, or whether this interface could be grown. Other faces, endings or oxygen contents can give very different values."], "caution": "Some of these results are doubtful; see the notes after them.", "substrate": {"formula": "Cr", "space_group": "Im-3m", "lattice_lengths_A": [2.951, 2.951, 2.951], "face": "(110)", "cells_in_the_ending": 1, "outer_planes_before_relaxing": "Cr₂, Cr₂ at 2.1 Å", "space_group_note": "The group is that without the spins. The cell was relaxed in a magnetic order of lower symmetry.", "bare_work_function_eV": 4.78}, "film": {"formula": "NdHg", "space_group": "Pm-3m", "lattice_lengths_A": [3.8, 3.8, 3.8], "face": "(110)", "cells_in_the_ending": 1, "outer_planes_before_relaxing": "NdHg, NdHg at 2.7 Å", "on_the_relaxed_bare_face": "each element's outermost atom lies at a depth of 0.0 Å for Nd and 0.3 Å for Hg", "note": "The lattice lengths are the unstrained crystal's, and the bare levels the strained film's.", "bare_work_function_eV": 3.24}, "fit": "2 cells of NdHg(110) on 3 of Cr(110), with [1-10] along [1-11], in 36.9 Å² and 56 atoms; the film is strained by −4.9% and −4.9% in the plane and +5.4% along its normal", "values": {"work_of_separation_J_per_m2": 2.92, "shortest_distance_across_A": 2.78, "contact_potential_eV": -1.54}, "standard_errors": {}, "definitions": {"work_of_separation_J_per_m2": "The energy to part the interface into two relaxed slabs, with the film still strained.", "shortest_distance_across_A": "The shortest distance between an atom of the substrate and one of the film.", "contact_potential_eV": "The film's work function less the substrate's, on the bare faces that join."}, "search": ["the learned potential PET-MAD, with D3's dispersion, relaxed 32 placings, and has a work of separation of 3.11 J/m² for this one", "Cr ends, before relaxing and in one cell of its face, in Cr₂, Cr₂ at 2.1 Å", "NdHg ends, before relaxing and in one cell of its face, in NdHg, NdHg at 2.7 Å", "the potential has no spin, and was given V in place of Cr and La in place of Nd", "in the search, magnetic Cr kept its bulk's structure throughout"], "other_endings": [], "bonding": "shortest distance across 2.78 Å (Hg–Cr, the film's atom first); contacts within 1.17 times their covalent radii and 0.7 Å of both atoms' shortest: Hg–Cr 10.8 per nm² at 2.78–2.79 Å, Nd–Cr 21.7 per nm² at 2.88–3.48 Å", "magnetism": ["bulk Cr is antiferromagnetic, with 2.7 µB on Cr, which came lowest from 3 collinear starts in VASP's r²SCAN before it was relaxed, by 293 meV for each magnetic atom; longer and non-collinear orders weren't tried, and the real crystal's may differ", "in our DFT code's spheres, which differ from VASP's, its magnetic atoms nearest the interface have 2.8 to 2.9 µB on Cr, against 3.0 µB on Cr at the bare face; inside the slab they have 2.5 µB on Cr", "Cr's cells are counted as magnetic ones, and its slab's moments needn't cancel", "with spins started as in the bulk, the joined cell has 2.6 µB, and its parts 0.0"], "moments_of_the_structures_atoms_bohr_magnetons": [3.02, -3.02, 2.53, -2.53, 2.5, -2.5, 2.5, -2.5, 2.48, -2.53, 2.89, -2.78, 3.02, -3.02, 2.53, -2.53, 2.5, -2.5, 2.5, -2.5, 2.52, -2.49, 2.78, -2.89, 3.02, -3.02, 2.53, -2.53, 2.5, -2.5, 2.5, -2.49, 2.46, -2.47, 2.78, -2.79, 0.18, 0.02, 0.14, 0.01, 0.14, 0.02, 0.12, 0.01, 0.04, 0.0, 0.18, 0.01, 0.15, 0.01, 0.12, 0.01, 0.13, 0.02, -0.01, 0.0], "structure": {"cell_A": [[2.951, 4.173, 0.0], [-5.902, 4.173, 0.0], [0.0, 0.0, 38.4]], "symbols": "Cr Cr Cr Cr Cr Cr Cr Cr Cr Cr Cr Cr Cr Cr Cr Cr Cr Cr Cr Cr Cr Cr Cr Cr Cr Cr Cr Cr Cr Cr Cr Cr Cr Cr Cr Cr Nd Hg Nd Hg Nd Hg Nd Hg Nd Hg Nd Hg Nd Hg Nd Hg Nd Hg Nd Hg", "substrate_atoms": 36, "positions_from_the_learned_potential_A": [[-2.95, 6.26, 6.6], [-1.48, 4.17, 6.6], [-2.95, 4.17, 8.69], [-1.48, 6.26, 8.69], [-2.95, 6.26, 10.78], [-1.48, 4.17, 10.78], [-2.95, 4.17, 12.86], [-1.48, 6.26, 12.86], [-2.95, 6.26, 14.95], [-1.48, 4.17, 14.95], [-2.95, 4.17, 17.03], [-1.48, 6.26, 17.03], [0.0, 2.09, 6.6], [-4.43, 4.17, 6.6], [0.0, 0.0, 8.69], [1.48, 2.09, 8.69], [0.0, 2.09, 10.78], [-4.43, 4.17, 10.78], [0.0, 0.0, 12.86], [1.48, 2.09, 12.86], [0.0, 2.09, 14.95], [-4.43, 4.17, 14.95], [0.0, 0.0, 17.03], [1.48, 2.09, 17.03], [0.0, 6.26, 6.6], [1.48, 4.17, 6.6], [0.0, 4.17, 8.69], [-1.48, 2.09, 8.69], [0.0, 6.26, 10.78], [1.48, 4.17, 10.78], [0.0, 4.17, 12.86], [-1.48, 2.09, 12.86], [0.0, 6.26, 14.95], [1.48, 4.17, 14.95], [0.0, 4.17, 17.03], [-1.48, 2.09, 17.03], [2.2, 4.17, 31.8], [-0.75, 3.12, 31.18], [0.72, 2.07, 28.38], [0.72, 5.2, 29.04], [2.2, 4.17, 25.61], [-0.75, 3.13, 25.61], [0.72, 2.1, 22.36], [0.73, 5.22, 22.95], [2.21, 4.19, 19.86], [-0.74, 3.13, 19.48], [-0.75, 6.25, 31.8], [-3.7, 5.21, 31.18], [-2.23, 4.16, 28.38], [-2.23, 7.29, 29.04], [-0.75, 6.26, 25.61], [-3.7, 5.22, 25.61], [-2.22, 4.17, 22.35], [-2.22, 7.31, 22.95], [-0.74, 6.24, 19.86], [-3.69, 5.22, 19.5]], "relaxed_positions_A": [[-2.95, 6.26, 6.6], [-1.48, 4.17, 6.6], [-2.95, 4.17, 8.69], [-1.48, 6.26, 8.69], [-2.95, 6.26, 10.78], [-1.48, 4.17, 10.78], [-2.95, 4.17, 12.86], [-1.47, 6.26, 12.86], [-2.96, 6.25, 14.95], [-1.48, 4.16, 14.96], [-2.94, 4.13, 17.08], [-1.52, 6.26, 16.98], [0.0, 2.09, 6.6], [-4.43, 4.17, 6.6], [0.0, 0.0, 8.69], [1.48, 2.09, 8.69], [0.0, 2.09, 10.78], [-4.43, 4.17, 10.78], [-0.0, 0.0, 12.86], [1.47, 2.09, 12.86], [0.0, 2.1, 14.96], [-4.42, 4.18, 14.95], [0.04, 0.0, 16.99], [1.46, 2.13, 17.07], [0.0, 6.26, 6.6], [1.48, 4.17, 6.6], [0.0, 4.17, 8.69], [-1.48, 2.09, 8.69], [0.0, 6.26, 10.78], [1.48, 4.17, 10.78], [-0.0, 4.17, 12.87], [-1.48, 2.09, 12.87], [0.0, 6.25, 14.96], [1.47, 4.18, 14.96], [0.02, 4.2, 17.08], [-1.49, 2.05, 17.08], [2.2, 4.17, 31.52], [-0.75, 3.12, 30.89], [0.72, 2.07, 28.09], [0.72, 5.2, 28.75], [2.2, 4.17, 25.33], [-0.75, 3.13, 25.33], [0.73, 2.09, 22.4], [0.73, 5.22, 22.73], [2.19, 4.2, 19.77], [-0.74, 3.13, 19.53], [-0.75, 6.25, 31.52], [-3.7, 5.21, 30.89], [-2.23, 4.16, 28.09], [-2.23, 7.29, 28.75], [-0.75, 6.26, 25.33], [-3.7, 5.22, 25.33], [-2.23, 4.18, 22.4], [-2.22, 7.31, 22.74], [-0.73, 6.25, 19.76], [-3.7, 5.22, 19.53]], "largest_force_eV_per_A": 0.063}, "notes_on_the_results": {"warnings": ["In the joined cell, through much of the slab of NdHg, some distances between neighbours have changed by about 0.5 Å beyond any strain, so it may no longer have the structure that is named."]}, "run_times": ["structure search with the learned potential PET-MAD and D3 (56 atoms): 74 s on 16 vCPUs (AMD EPYC).", "r²SCAN+rVV10 relaxation of a slab in our DFT code, 2 runs (20 to 56 atoms): 101 to 1,182 s each on 16 vCPUs (Intel Xeon).", "r²SCAN+rVV10 single point of a slab in our DFT code, 3 runs (20 to 56 atoms): 28 to 1,572 s each on 16 vCPUs (AMD EPYC, Intel Xeon).", "r²SCAN+rVV10 relaxation of a slab in our DFT code (36 atoms): 44 s on 16 vCPUs (Intel Xeon)."]}